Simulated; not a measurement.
{"formula": "Sr(NO3)2", "space_group": "Pa-3", "property": "relaxed structure and ground state", "method": {"name": "rVV10", "program": "VASP 6.6.1", "in_general": "The crystal is relaxed with density functional theory in VASP, a plane-wave PAW code, using rVV10, a nonlocal van der Waals functional, with spin. DFT starts from a learned potential's guess (PET-MAD or PET-OMat) where that lies near the starting structure, and from the starting structure too where the guess goes far. A few collinear magnetic orders are tried wherever a moment survives, and the relaxation keeps the starting symmetry unless such an order lowers it. All this is at 0 K, for perfectly ordered crystals, without zero-point energy, spin–orbit coupling or a Hubbard U. VASP gives the energies, forces and stresses, and our own optimiser moves the atoms and the cell, with the stress corrected for the finite cutoff."}, "structure": {"cell": {"a": 7.78}, "sites": [["Sr", "4a", 0, 0, 0], ["N", "8c", 0.344, 0.344, 0.344], ["O", "24d", 0.0231, 0.7274, 0.7821]], "relaxed_in": "rVV10", "starting_structure": "a measured one from the Crystallography Open Database", "before_relaxation": {"space_group": "Pa-3", "cell": {"a": 7.781}, "sites": [["Sr", "4a", 0, 0, 0], ["N", "8c", 0.3451, 0.3451, 0.3451], ["O", "24d", 0.0246, 0.7262, 0.785]]}}, "values": {"volume_Å3_per_atom": 13.08, "density_g_per_cm3": 2.99, "formation_energy_eV_per_atom": -1.203, "band_gap_eV": 3.7, "least_direct_gap_eV": 3.7, "magnetic_order": "none"}, "measured": ["Measured at an unlisted temperature: a = 7.781 Å (Nowotny and Heger, Acta Crystallographica C, 1983; COD 9011344). The relaxed volume is the same. In the measured cell, the relaxed fractional coordinates put every atom within 0.03 Å of its measured place."], "notes_on_the_results": {"notes": ["Relaxed Sr(NO₃)₂: space group Pa-3, 36 atoms in the primitive cell, 13.08 Å³ per atom, 2.99 g/cm³", "Neighbours: Sr has 12 O (6 at 2.72 and 6 at 2.82 Å) [distorted SrO₁₂ cuboctahedron]. N has 3 O at 1.27 Å. O has 1 N at 1.27 Å and 2 Sr at 2.72 and 2.82 Å.", "Formation energy: −1.203 eV per atom, from fcc Sr (space group Fm-3m), N₂ molecules and O₂ molecules.", "Magnetism: no moments survive from a start with parallel spins.", "Band gap (rVV10): 3.70 eV, direct, at Γ."]}, "run_times": {"this_calculation": ["The learned potential PET-MAD, first guess at the structure, which DFT may not use (36 atoms): 12 s on 4 vCPUs (Intel Xeon).", "VASP, rVV10 single point, 2 runs (36 atoms): 2.5 min (54 k-points) and 4.1 min (3×3×3 k-mesh, spin-polarised, light settings) on 32 vCPUs.", "The learned potential PET-OMat, finite-difference Hessian to precondition DFT's relaxation (36 atoms): 15 s on 4 vCPUs (AMD EPYC).", "VASP, rVV10 relaxation (36 atoms, 3×3×3 k-mesh, 4 steps): 5.1 min on 32 vCPUs (Intel Xeon).", "VASP, rVV10 single point with band energies (36 atoms, 3×3×3 k-mesh, bands at 24 k-points): 2.6 min on 32 vCPUs (Intel Xeon).", "Together these used 7.6 vCPU-hours."]}}